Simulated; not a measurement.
{"series": "H that leaves one passivated site, to end in a nearby bond (at H146, a dangling bond on N, backed by two Si) in a stack of nitrided SiO₂ on Si(001), by the charge", "what_changes": "the charge", "about": "These values are gathered from the members' own records, and the series may have further members that aren't given here. A pair of members is compared in the methods that have both. The methods disagree on it if two put it in opposite orders, each by more than any stated margin, and it's otherwise too close to tell if one is within that margin. Signs are counted likewise. A percentage is null where the mean size is within the margin. Agreement between methods doesn't show that they're right.", "quantities": [{"quantity": "the reverse barrier, in eV", "methods_and_checks": ["Plane-wave PAW DFT, with waves that fade out about a cutoff of 510 eV and end at 561, the one k-point (¼, ¼, ¼) and 0.01 eV of Gaussian smearing. A learned potential proposed each route, and r²SCAN and HSE06 each relaxed its ends and its elastic band, unless a member's note says otherwise. The other hybrids are single points on HSE06's path, and the other functionals on r²SCAN's. Each member has its own lowest route, so the partner atoms can differ, as well as what the series changes. A route has a start and an end. Each is this route's own local minimum, with the reactants or the products side by side, and their lowest form can lie well under it. Against 10 measured activation energies of H₂'s reaction with dangling bonds and of the H's loss, with zero-point terms, HSE06 was 0.35 eV off on average (16% of their size). That missed our marks, but beat predicting no change between like cases. The others' mean misses were: HISS 0.36 eV (17%), r²SCAN 0.39 eV (18%). At the Si and Ge of a channel, its barriers counted from H₂ in the gas were on average 0.33 eV too low (21%), and its energies to free an H atom 0.48 eV too high (18%). Some of the measured barriers count from H₂ dissolved in the oxide, which could move that first error by 0.1 eV (6%) either way. Those are all in Si, SiGe, SiC or SiO₂, and no other material's, passivant's or step's energy was checked."], "members": [{"member": "−1", "note": "It breaks N145–H263. It forms Si4–H263 and Si17–H263. In r²SCAN another route's end, with the products placed otherwise, lies 0.08 eV under this one's, so the barrier from there is that much higher.", "HSE06": 0.17, "HISS": 0.25, "r²SCAN": 0.16}, {"member": "no added charge", "note": "It breaks Si4–Si17 and N145–H263. It forms Si4–H263 and Si17–H263.", "HSE06": 0.81, "HISS": 1.08, "r²SCAN": 0.71, "RPBE": 0.47}, {"member": "+1", "note": "It breaks Si4–Si17 and N145–H263. It forms Si4–H263 and Si17–H263. The hybrids' values are single points on r²SCAN's path. In HSE06, HISS and r²SCAN throughout the step a carrier stays in the stack's own bands, or on atoms further from the site, so the reacting atoms have another charge than the cell's, and the energies have no correction.", "HSE06": 0.78, "HISS": 1.04, "r²SCAN": 0.68}], "agreement": {"margin": 0.05, "all methods": {"on_each_member's_sign": {"agree": 3, "disagree": 0}, "on_each_pair's_order": {"agree": 2, "disagree": 0, "too_close_to_tell": 1}}, "HISS against HSE06": {"on_each_member's_sign": {"agree": 3, "disagree": 0}, "on_each_pair's_order": {"agree": 2, "disagree": 0, "too_close_to_tell": 1}, "mean_difference": 0.203, "mean_absolute_difference_as_percent_of_the_mean_size": 34.7, "mean_absolute_difference_in_changes_between_members_as_percent_of_their_mean_size": 29.7}, "r²SCAN against HSE06": {"on_each_member's_sign": {"agree": 3, "disagree": 0}, "on_each_pair's_order": {"agree": 2, "disagree": 0, "too_close_to_tell": 1}, "mean_difference": -0.07, "mean_absolute_difference_as_percent_of_the_mean_size": 11.9, "mean_absolute_difference_in_changes_between_members_as_percent_of_their_mean_size": 14.1}}}, {"quantity": "the top's height over the separated reactants, with the site neutral, any molecule in the gas and any carrier at the band edge of Si, in eV", "methods_and_checks": ["Plane-wave PAW DFT, with waves that fade out about a cutoff of 510 eV and end at 561, the one k-point (¼, ¼, ¼) and 0.01 eV of Gaussian smearing. A learned potential proposed each route, and r²SCAN and HSE06 each relaxed its ends and its elastic band, unless a member's note says otherwise. The other hybrids are single points on HSE06's path, and the other functionals on r²SCAN's. Each member has its own lowest route, so the partner atoms can differ, as well as what the series changes. A route has a start and an end. Each is this route's own local minimum, with the reactants or the products side by side, and their lowest form can lie well under it. Against 10 measured activation energies of H₂'s reaction with dangling bonds and of the H's loss, with zero-point terms, HSE06 was 0.35 eV off on average (16% of their size). That missed our marks, but beat predicting no change between like cases. The others' mean misses were: HISS 0.36 eV (17%), r²SCAN 0.39 eV (18%). At the Si and Ge of a channel, its barriers counted from H₂ in the gas were on average 0.33 eV too low (21%), and its energies to free an H atom 0.48 eV too high (18%). Some of the measured barriers count from H₂ dissolved in the oxide, which could move that first error by 0.1 eV (6%) either way. Those are all in Si, SiGe, SiC or SiO₂, and no other material's, passivant's or step's energy was checked."], "members": [{"member": "−1", "note": "It breaks N145–H263. It forms Si4–H263 and Si17–H263. In r²SCAN another route's end, with the products placed otherwise, lies 0.08 eV under this one's, so the barrier from there is that much higher.", "HSE06": 3.56, "HISS": 3.83, "r²SCAN": 3.42}, {"member": "no added charge", "note": "It breaks Si4–Si17 and N145–H263. It forms Si4–H263 and Si17–H263.", "HSE06": 3.78, "HISS": 4.16, "r²SCAN": 3.54, "RPBE": 3.26}], "agreement": {"margin": 0.05, "all methods": {"on_each_member's_sign": {"agree": 2, "disagree": 0}, "on_each_pair's_order": {"agree": 1, "disagree": 0}}, "HISS against HSE06": {"on_each_member's_sign": {"agree": 2, "disagree": 0}, "on_each_pair's_order": {"agree": 1, "disagree": 0}, "mean_difference": 0.325, "mean_absolute_difference_as_percent_of_the_mean_size": 8.9, "mean_absolute_difference_in_changes_between_members_as_percent_of_their_mean_size": 50.0}, "r²SCAN against HSE06": {"on_each_member's_sign": {"agree": 2, "disagree": 0}, "on_each_pair's_order": {"agree": 1, "disagree": 0}, "mean_difference": -0.19, "mean_absolute_difference_as_percent_of_the_mean_size": 5.2, "mean_absolute_difference_in_changes_between_members_as_percent_of_their_mean_size": 45.5}}}, {"quantity": "the barrier from the start, in eV", "methods_and_checks": ["Plane-wave PAW DFT, with waves that fade out about a cutoff of 510 eV and end at 561, the one k-point (¼, ¼, ¼) and 0.01 eV of Gaussian smearing. A learned potential proposed each route, and r²SCAN and HSE06 each relaxed its ends and its elastic band, unless a member's note says otherwise. The other hybrids are single points on HSE06's path, and the other functionals on r²SCAN's. Each member has its own lowest route, so the partner atoms can differ, as well as what the series changes. A route has a start and an end. Each is this route's own local minimum, with the reactants or the products side by side, and their lowest form can lie well under it. Against 10 measured activation energies of H₂'s reaction with dangling bonds and of the H's loss, with zero-point terms, HSE06 was 0.35 eV off on average (16% of their size). That missed our marks, but beat predicting no change between like cases. The others' mean misses were: HISS 0.36 eV (17%), r²SCAN 0.39 eV (18%). At the Si and Ge of a channel, its barriers counted from H₂ in the gas were on average 0.33 eV too low (21%), and its energies to free an H atom 0.48 eV too high (18%). Some of the measured barriers count from H₂ dissolved in the oxide, which could move that first error by 0.1 eV (6%) either way. Those are all in Si, SiGe, SiC or SiO₂, and no other material's, passivant's or step's energy was checked."], "members": [{"member": "no added charge", "note": "It breaks Si4–Si17 and N145–H263. It forms Si4–H263 and Si17–H263.", "HSE06": 3.78, "HISS": 4.16, "r²SCAN": 3.54, "RPBE": 3.26}, {"member": "+1", "note": "It breaks Si4–Si17 and N145–H263. It forms Si4–H263 and Si17–H263. The hybrids' values are single points on r²SCAN's path. In HSE06, HISS and r²SCAN throughout the step a carrier stays in the stack's own bands, or on atoms further from the site, so the reacting atoms have another charge than the cell's, and the energies have no correction.", "HSE06": 3.9, "HISS": 4.29, "r²SCAN": 3.65}], "agreement": {"margin": 0.05, "all methods": {"on_each_member's_sign": {"agree": 2, "disagree": 0}, "on_each_pair's_order": {"agree": 1, "disagree": 0}}, "HISS against HSE06": {"on_each_member's_sign": {"agree": 2, "disagree": 0}, "on_each_pair's_order": {"agree": 1, "disagree": 0}, "mean_difference": 0.385, "mean_absolute_difference_as_percent_of_the_mean_size": 10.0, "mean_absolute_difference_in_changes_between_members_as_percent_of_their_mean_size": 8.3}, "r²SCAN against HSE06": {"on_each_member's_sign": {"agree": 2, "disagree": 0}, "on_each_pair's_order": {"agree": 1, "disagree": 0}, "mean_difference": -0.245, "mean_absolute_difference_as_percent_of_the_mean_size": 6.4, "mean_absolute_difference_in_changes_between_members_as_percent_of_their_mean_size": 8.3}}}, {"quantity": "the reaction energy, in eV", "methods_and_checks": ["Plane-wave PAW DFT, with waves that fade out about a cutoff of 510 eV and end at 561, the one k-point (¼, ¼, ¼) and 0.01 eV of Gaussian smearing. A learned potential proposed each route, and r²SCAN and HSE06 each relaxed its ends and its elastic band, unless a member's note says otherwise. The other hybrids are single points on HSE06's path, and the other functionals on r²SCAN's. Each member has its own lowest route, so the partner atoms can differ, as well as what the series changes. A route has a start and an end. Each is this route's own local minimum, with the reactants or the products side by side, and their lowest form can lie well under it. Against 10 measured activation energies of H₂'s reaction with dangling bonds and of the H's loss, with zero-point terms, HSE06 was 0.35 eV off on average (16% of their size). That missed our marks, but beat predicting no change between like cases. The others' mean misses were: HISS 0.36 eV (17%), r²SCAN 0.39 eV (18%). At the Si and Ge of a channel, its barriers counted from H₂ in the gas were on average 0.33 eV too low (21%), and its energies to free an H atom 0.48 eV too high (18%). Some of the measured barriers count from H₂ dissolved in the oxide, which could move that first error by 0.1 eV (6%) either way. Those are all in Si, SiGe, SiC or SiO₂, and no other material's, passivant's or step's energy was checked."], "members": [{"member": "no added charge", "note": "It breaks Si4–Si17 and N145–H263. It forms Si4–H263 and Si17–H263.", "HSE06": 2.97, "HISS": 3.08, "r²SCAN": 2.83, "RPBE": 2.79}, {"member": "+1", "note": "It breaks Si4–Si17 and N145–H263. It forms Si4–H263 and Si17–H263. The hybrids' values are single points on r²SCAN's path. In HSE06, HISS and r²SCAN throughout the step a carrier stays in the stack's own bands, or on atoms further from the site, so the reacting atoms have another charge than the cell's, and the energies have no correction.", "HSE06": 3.13, "HISS": 3.24, "r²SCAN": 2.97}], "agreement": {"margin": 0.05, "all methods": {"on_each_member's_sign": {"agree": 2, "disagree": 0}, "on_each_pair's_order": {"agree": 1, "disagree": 0}}, "HISS against HSE06": {"on_each_member's_sign": {"agree": 2, "disagree": 0}, "on_each_pair's_order": {"agree": 1, "disagree": 0}, "mean_difference": 0.11, "mean_absolute_difference_as_percent_of_the_mean_size": 3.6, "mean_absolute_difference_in_changes_between_members_as_percent_of_their_mean_size": 0.0}, "r²SCAN against HSE06": {"on_each_member's_sign": {"agree": 2, "disagree": 0}, "on_each_pair's_order": {"agree": 1, "disagree": 0}, "mean_difference": -0.15, "mean_absolute_difference_as_percent_of_the_mean_size": 4.9, "mean_absolute_difference_in_changes_between_members_as_percent_of_their_mean_size": 12.5}}}]}